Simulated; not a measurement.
{"formula": "LiNbO3", "space_group": "R3c", "property": "orbital make-up of the electronic states", "method": {"name": "r²SCAN, with Löwdin's projections of the states", "program": "our DFT code", "known_error": "In our tests on 61 crystals, our DFT code and VASP agreed within 0.05 eV on a centre and 1 point on a share nine times in ten, but another choice of orbitals often changes a share by 10 to 60% of itself, and typically moves a centre by 0.1 eV, or by 0.3 for an early metal's d and 0.7 for a metal's p."}, "notes": ["Our DFT code projects the states on free atoms' orbitals, made orthogonal by Löwdin's method, and our own script averages over energy, so counts and shares are approximate.", "A shell's centre is the mean energy of the middle 80% of its filled states, over all its element's atoms, and its marks are the means around their 10% and 90% points. Its count includes its share of the bonds, so a formally empty shell has one too.", "What a shell has below the lowest energy that is counted, as in the 2s bands of N, O and F, is left out, so its count can be short.", "Energies are from the valence-band top, and states are counted down to −12 eV. A shell may have gaps between its marks, so its centre is a mean and needn't be a level. Weight in a distant band can pull a mark far out, and the centre too.", "The shares of the highest filled and the lowest empty state are means over any states that are degenerate with them. Those within 0.3 eV can differ, since a flatter band nearby can outweigh that state.", "The rest of the states lies in shells that aren't named, such as most elements' outer s, or in no orbital, as between the atoms. Most metals' empty p shells aren't projected on, so their neighbours' counts and shares take in part of that weight.", "The remaining notes are on the crystal's structure and ground state.", "In a wide-gap oxide of Ti, V, Nb, Ta, Mo or W, the gap in r²SCAN is typically 0 to 15% below the measured edge of absorption, by our tests."], "structure": {"cell": {"a": 5.138, "c": 13.885}, "sites": [["Li", "6a", 0, 0, 0], ["Nb", "6a", 0, 0, 0.218], ["O", "18b", 0.0448, 0.3436, 0.281]], "relaxed_in": "r²SCAN", "starting_structure": "a calculated one from the Materials Project"}, "values": {"filled_shells": {"Nb 4d": {"electrons_per_atom": 2.5, "centre_eV": -3.25, "lower_mark_eV": -4.5, "upper_mark_eV": -1.3}, "O 2p": {"electrons_per_atom": 4.9, "centre_eV": -1.82, "lower_mark_eV": -4.1, "upper_mark_eV": -0.3}}, "shares_within_0.3_eV_of_the_valence_band_top_percent": {"O 2p": 97, "Nb 4d": 1, "the rest": 2}, "shares_within_0.3_eV_of_the_conduction_band_bottom_percent": {"Nb 4d": 81, "O 2p": 15, "the rest": 4}, "shares_of_the_highest_filled_state_percent": {"O 2p": 99, "the rest": 1}, "shares_of_the_lowest_empty_state_percent": {"Nb 4d": 83, "O 2p": 12, "the rest": 5}}, "ground_state": {"method": "r²SCAN", "program": "our DFT code", "energy_above_hull_meV_per_atom": 0, "magnetic_order": "none"}, "notes_on_the_results": {"notes": ["The remaining notes are on the crystal's structure and ground state.", "The crystal's relaxation began in space group P1 with 60 atoms in the primitive cell, and ended within 0.03 Å of the higher symmetry of space group R3c."]}, "run_times": {"this_property": ["Our DFT code, r²SCAN single point with density of states (10 atoms, 6×6×6 k-mesh, 13×13×13 k-mesh for the density of states): 12 s on 16 vCPUs (AMD EPYC)."]}}